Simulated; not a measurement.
{"series": "Core levels after adsorption of compounds of Ga on bare Ge(100), with buckled dimers (p(2×2))", "what_changes": "the ligands", "about": "These values are gathered from the members' own records, and the series may have further members that aren't given here. A pair of members is compared in the methods that have both. The methods disagree on it if two put it in opposite orders, each by more than any stated margin, and it's otherwise too close to tell if one is within that margin. Signs are counted likewise. A percentage is null where the mean size is within the margin. Agreement between methods doesn't show that they're right.", "quantities": [{"quantity": "Ga 2p3/2 binding energy from the clean face's vacuum level, in eV", "methods_and_checks": ["Plane-wave PAW DFT in VASP 6.6.1, as the difference of total energies with and without a core hole, corrected on a surface for the hole's periodic images. Each functional takes the same structure, which r²SCAN+rVV10 in our DFT code relaxed, mostly from a learned potential's proposal. Each element's binding energies are tied to one measured line, so the functionals' agreement on their size shows little, and it's their changes between members that test them. The runs have a frozen core, and on our test molecules r²SCAN's 2p shifts of Al, Si, P and S were on average 6 to 7% larger than all-electron PySCF's, by up to 0.6 eV, and some metals' were off by as large a share or more. A small shift whose initial- and final-state parts nearly cancel can be off by a larger one. A member with unlike atoms of an element gives the sort that its note names. Unless the quantity names an element, that atom can be of another element from one member to the next, as the one that binds comes first. Outside metals each face has its own zero, its vacuum level, so a change of binding energy between faces includes that of their potentials, and spectra wouldn't show it as it stands. Members can differ in their site and coverage, and their own records have the known errors."], "members": [{"member": "GaMe3", "note": "2p3/2 of Ga in GaMe3, bonded to 3 C, and to Ge of the surface; its sort is unchecked against measurements", "r²SCAN": 1120.2, "HSE06": 1120.15, "PBEsol": 1120.14}, {"member": "GaEt3", "note": "2p3/2 of Ga in GaEt3, bonded to 3 C, and to Ge of the surface; its sort is unchecked against measurements", "r²SCAN": 1120.26, "HSE06": 1120.18, "PBEsol": 1120.17}], "agreement": {"margin": 0.1, "all methods": {"on_each_member's_sign": {"agree": 2, "disagree": 0}, "on_each_pair's_order": {"agree": 0, "disagree": 0, "too_close_to_tell": 1}}, "HSE06 against r²SCAN": {"on_each_member's_sign": {"agree": 2, "disagree": 0}, "on_each_pair's_order": {"agree": 0, "disagree": 0, "too_close_to_tell": 1}, "mean_difference": -0.065, "mean_absolute_difference_as_percent_of_the_mean_size": 0.0, "mean_absolute_difference_in_changes_between_members_as_percent_of_their_mean_size": null}, "PBEsol against r²SCAN": {"on_each_member's_sign": {"agree": 2, "disagree": 0}, "on_each_pair's_order": {"agree": 0, "disagree": 0, "too_close_to_tell": 1}, "mean_difference": -0.075, "mean_absolute_difference_as_percent_of_the_mean_size": 0.0, "mean_absolute_difference_in_changes_between_members_as_percent_of_their_mean_size": null}}}, {"quantity": "shift of the named atom's line from the free molecule's, in eV", "methods_and_checks": ["Plane-wave PAW DFT in VASP 6.6.1, as the difference of total energies with and without a core hole, corrected on a surface for the hole's periodic images. Each functional takes the same structure, which r²SCAN+rVV10 in our DFT code relaxed, mostly from a learned potential's proposal. Each element's binding energies are tied to one measured line, so the functionals' agreement on their size shows little, and it's their changes between members that test them. The runs have a frozen core, and on our test molecules r²SCAN's 2p shifts of Al, Si, P and S were on average 6 to 7% larger than all-electron PySCF's, by up to 0.6 eV, and some metals' were off by as large a share or more. A small shift whose initial- and final-state parts nearly cancel can be off by a larger one. A member with unlike atoms of an element gives the sort that its note names. Unless the quantity names an element, that atom can be of another element from one member to the next, as the one that binds comes first. Outside metals each face has its own zero, its vacuum level, so a change of binding energy between faces includes that of their potentials, and spectra wouldn't show it as it stands. Members can differ in their site and coverage, and their own records have the known errors."], "members": [{"member": "GaMe3", "note": "2p3/2 of Ga in GaMe3, bonded to 3 C, and to Ge of the surface; counted from free GaMe3's Ga bonded to 3 C; its sort is unchecked against measurements", "r²SCAN": -2.96, "HSE06": -3.01, "PBEsol": -2.94}, {"member": "GaEt3", "note": "2p3/2 of Ga in GaEt3, bonded to 3 C, and to Ge of the surface; counted from free GaEt3's Ga bonded to 3 C; its sort is unchecked against measurements", "r²SCAN": -2.51, "HSE06": -2.59, "PBEsol": -2.49}], "agreement": {"margin": 0.1, "all methods": {"on_each_member's_sign": {"agree": 2, "disagree": 0}, "on_each_pair's_order": {"agree": 1, "disagree": 0}}, "HSE06 against r²SCAN": {"on_each_member's_sign": {"agree": 2, "disagree": 0}, "on_each_pair's_order": {"agree": 1, "disagree": 0}, "mean_difference": -0.065, "mean_absolute_difference_as_percent_of_the_mean_size": 2.4, "mean_absolute_difference_in_changes_between_members_as_percent_of_their_mean_size": 6.7}, "PBEsol against r²SCAN": {"on_each_member's_sign": {"agree": 2, "disagree": 0}, "on_each_pair's_order": {"agree": 1, "disagree": 0}, "mean_difference": 0.02, "mean_absolute_difference_as_percent_of_the_mean_size": 0.7, "mean_absolute_difference_in_changes_between_members_as_percent_of_their_mean_size": 0.0}}}, {"quantity": "C 1s binding energy from the clean face's vacuum level, in eV", "methods_and_checks": ["Plane-wave PAW DFT in VASP 6.6.1, as the difference of total energies with and without a core hole, corrected on a surface for the hole's periodic images. Each functional takes the same structure, which r²SCAN+rVV10 in our DFT code relaxed, mostly from a learned potential's proposal. Each element's binding energies are tied to one measured line, so the functionals' agreement on their size shows little, and it's their changes between members that test them. The runs have a frozen core, and on our test molecules r²SCAN's 2p shifts of Al, Si, P and S were on average 6 to 7% larger than all-electron PySCF's, by up to 0.6 eV, and some metals' were off by as large a share or more. A small shift whose initial- and final-state parts nearly cancel can be off by a larger one. A member with unlike atoms of an element gives the sort that its note names. Unless the quantity names an element, that atom can be of another element from one member to the next, as the one that binds comes first. Outside metals each face has its own zero, its vacuum level, so a change of binding energy between faces includes that of their potentials, and spectra wouldn't show it as it stands. Members can differ in their site and coverage, and their own records have the known errors."], "members": [{"member": "GaMe3", "note": "1s of C in GaMe3, bonded to 3 H and Ga; its sort is unchecked against measurements", "r²SCAN": 287.39, "HSE06": 287.37, "PBEsol": 287.48}, {"member": "GaEt3", "note": "1s of C in GaEt3, bonded to 2 H, C and Ga; its sort is unchecked against measurements", "r²SCAN": 287.85, "HSE06": 287.81, "PBEsol": 287.95}], "agreement": {"margin": 0.1, "all methods": {"on_each_member's_sign": {"agree": 2, "disagree": 0}, "on_each_pair's_order": {"agree": 1, "disagree": 0}}, "HSE06 against r²SCAN": {"on_each_member's_sign": {"agree": 2, "disagree": 0}, "on_each_pair's_order": {"agree": 1, "disagree": 0}, "mean_difference": -0.03, "mean_absolute_difference_as_percent_of_the_mean_size": 0.0, "mean_absolute_difference_in_changes_between_members_as_percent_of_their_mean_size": 4.3}, "PBEsol against r²SCAN": {"on_each_member's_sign": {"agree": 2, "disagree": 0}, "on_each_pair's_order": {"agree": 1, "disagree": 0}, "mean_difference": 0.095, "mean_absolute_difference_as_percent_of_the_mean_size": 0.0, "mean_absolute_difference_in_changes_between_members_as_percent_of_their_mean_size": 2.2}}}, {"quantity": "shift from the substrate's own line, of a surface atom that the species has changed, in eV", "methods_and_checks": ["Plane-wave PAW DFT in VASP 6.6.1, as the difference of total energies with and without a core hole, corrected on a surface for the hole's periodic images. Each functional takes the same structure, which r²SCAN+rVV10 in our DFT code relaxed, mostly from a learned potential's proposal. Each element's binding energies are tied to one measured line, so the functionals' agreement on their size shows little, and it's their changes between members that test them. The runs have a frozen core, and on our test molecules r²SCAN's 2p shifts of Al, Si, P and S were on average 6 to 7% larger than all-electron PySCF's, by up to 0.6 eV, and some metals' were off by as large a share or more. A small shift whose initial- and final-state parts nearly cancel can be off by a larger one. A member with unlike atoms of an element gives the sort that its note names. Unless the quantity names an element, that atom can be of another element from one member to the next, as the one that binds comes first. Outside metals each face has its own zero, its vacuum level, so a change of binding energy between faces includes that of their potentials, and spectra wouldn't show it as it stands. Members can differ in their site and coverage, and their own records have the known errors."], "members": [{"member": "GaMe3", "note": "3d5/2 of surface Ge bonded to 3 Ge, and to Ga of the species; its sort is unchecked against measurements", "r²SCAN": -0.47, "HSE06": -0.42, "PBEsol": -0.42}, {"member": "GaEt3", "note": "3d5/2 of surface Ge bonded to 3 Ge, and to Ga of the species; its sort is unchecked against measurements", "r²SCAN": -0.41, "HSE06": -0.37, "PBEsol": -0.37}], "agreement": {"margin": 0.1, "all methods": {"on_each_member's_sign": {"agree": 2, "disagree": 0}, "on_each_pair's_order": {"agree": 0, "disagree": 0, "too_close_to_tell": 1}}, "HSE06 against r²SCAN": {"on_each_member's_sign": {"agree": 2, "disagree": 0}, "on_each_pair's_order": {"agree": 0, "disagree": 0, "too_close_to_tell": 1}, "mean_difference": 0.045, "mean_absolute_difference_as_percent_of_the_mean_size": 10.2, "mean_absolute_difference_in_changes_between_members_as_percent_of_their_mean_size": null}, "PBEsol against r²SCAN": {"on_each_member's_sign": {"agree": 2, "disagree": 0}, "on_each_pair's_order": {"agree": 0, "disagree": 0, "too_close_to_tell": 1}, "mean_difference": 0.045, "mean_absolute_difference_as_percent_of_the_mean_size": 10.2, "mean_absolute_difference_in_changes_between_members_as_percent_of_their_mean_size": null}}}]}